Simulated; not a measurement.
{"formula": "Ba2SrTe3", "space_group": "P-3m1", "property": "electric field gradients and quadrupole couplings", "method": {"name": "r²SCAN+rVV10", "program": "dft", "known_error": "In our tests on 74 crystals, 83 quadrupole couplings of various elements lay typically 10% from the measured ones, and within 25% four times in five, though small ones can be far off."}, "notes": ["The gradients are for atoms at rest. Vzz is the tensor's principal value of largest size. A coupling is the size of eQVzz/h, for the isotope's tabulated quadrupole moment Q (Stone, IAEA, INDC(NDS)-0833, 2021). A site's number counts its element's sites in the structure's order.", "Spin–orbit coupling is left out, which can move the gradients at and beside Te. In our tests it moved some heavy elements' by next to nothing, and Bi's in Bi₂Se₃ by over half.", "The remaining notes are on the crystal's structure and ground state.", "The gap in r²SCAN+rVV10 is typically 20 to 30% too narrow, by our tests.", "With spin–orbit coupling a gap in r²SCAN+rVV10 is usually too narrow, so it needn't be nearer the real one than the gap without."], "values": {"sites": {"Ba": {"Vzz_1e21_V_per_m2": -0.74, "asymmetry": 0.0, "Vzz_axis": "along c", "isotope": "137Ba", "quadrupole_coupling_size_MHz": 4.25, "highest_NQR_line_MHz": 2.12}, "Sr": {"Vzz_1e21_V_per_m2": 0.69, "asymmetry": 0.0, "isotope": "87Sr", "quadrupole_coupling_size_MHz": 5.1, "highest_NQR_line_MHz": 0.85}, "Te1": {"Vzz_1e21_V_per_m2": 1.25, "asymmetry": 0.0}, "Te2": {"Vzz_1e21_V_per_m2": -1.03, "asymmetry": 0.0}}}, "structure": {"cell": {"a": 4.876, "c": 11.961}, "sites": [["Ba", "2d", "1/3", "2/3", 0.3277], ["Sr", "1a", 0, 0, 0], ["Te", "1b", 0, 0, 0.5], ["Te", "2d", "1/3", "2/3", 0.8446]], "relaxed_in": "r²SCAN+rVV10", "starting_structure": "a calculated one from the Open Quantum Materials Database"}, "ground_state": {"method": "r²SCAN+rVV10", "program": "dft", "energy_above_hull_meV_per_atom": 6, "magnetic_order": "none"}, "run_times": {"this_property": ["r²SCAN+rVV10 single point with electric field gradients (6 atoms, 243 k-points): 16 s on 4 vCPUs (AMD EPYC)."]}}